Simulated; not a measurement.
{"formula": "Cs2NbCl5F", "space_group": "I4mm", "property": "relaxed structure and formation energy", "method": {"name": "r²SCAN+rVV10", "program": "dft"}, "notes": ["A learned potential took the relaxation's first steps, and DFT finished it. No distortion of lower symmetry was looked for, except any that an order of spins or orbitals brings, so the crystal may be unstable against one.", "The hull is built from a list of measured and predicted phases of these elements, in the same method. Most of those were relaxed by a learned potential and then loosely by DFT, which in a few left the potential's cell as it was.", "In our tests the cohesive energies of 22 transition metals missed by 0.4 eV per atom on average, and a compound carries its elements' errors in proportion.", "A label such as Cl1 counts that element's sites, in the structure's order.", "The formation energy is relative to bcc Cs, bcc Nb, Cl₂ molecules and F₂ molecules.", "Our list of phases has no other structure of this formula, so none was compared.", "Its gap is called direct or indirect in the zone of the magnetic cell, which is twice as large as the crystal's primitive cell and folds its bands.", "Without a U, the gap in r²SCAN+rVV10 of a compound with moments on an open d shell can be several times too narrow.", "r²SCAN+rVV10 can choose the wrong magnetic order, or give one to a crystal that really has none."], "values": {"formation_energy_eV_per_atom": -2.271, "energy_above_hull_meV_per_atom": 2, "cohesive_energy_eV_per_atom": 4.02, "band_gap_eV": 0.83, "gap_is_direct": true, "least_direct_gap_eV": 0.83, "density_g_per_cm3": 3.5, "volume_Å3_per_atom": 29.26, "magnetic_order": "antiferromagnetic", "kind_of_order_is_decided_in_this_method": true, "net_moment_μB_per_formula_unit": 0.0, "dimensions_of_bonding": 3, "is_polar": true, "nearest_neighbours_Å": {"Nb–F": 1.9, "Nb–Cl": 2.4, "Cs–Cl": 3.57}, "neighbours": {"Cs": "10 Cl (8 at 3.57 and 2 at 3.66 Å) and 2 F at 3.70 Å [CsCl₁₀F₂ cuboctahedron]", "Nb": "1 F at 1.90 Å and 5 Cl (1 at 2.40 and 4 at 2.45 Å) [NbFCl₅ octahedron]", "Cl1": "1 Nb at 2.40 Å and 4 Cs at 3.66 Å", "Cl2": "1 Nb at 2.45 Å and 4 Cs at 3.57 Å", "F": "1 Nb at 1.90 Å and 4 Cs at 3.70 Å"}, "lowest_mixture_of_other_formulas": [{"formula": "Cs2NbCl6", "space_group": "I4/mmm", "share_of_atoms": 0.667, "formation_energy_eV_per_atom": -2.057, "structure_is_by_analogy": true}, {"formula": "CsNbF6", "space_group": "R-3", "share_of_atoms": 0.148, "formation_energy_eV_per_atom": -3.455, "structure_is_from": "the Materials Project"}, {"formula": "Cs3Nb2Cl9", "space_group": "P6_3/mmc", "share_of_atoms": 0.13, "formation_energy_eV_per_atom": -2.012, "structure_is_by_analogy": true}, {"formula": "CsCl", "space_group": "Pm-3m", "share_of_atoms": 0.056, "formation_energy_eV_per_atom": -2.341, "structure_is_from": "the Materials Project"}], "energy_above_that_mixture_meV_per_atom": 2}, "structure": {"cell": {"a": 7.325, "c": 9.816}, "sites": [["Cs", "4b", 0, 0.5, 0], ["Nb", "2a", 0, 0, 0.2503], ["Cl", "2a", 0, 0, 0.0054], ["Cl", "8c", 0.2367, 0.2367, 0.2503], ["F", "2a", 0, 0, 0.4435]], "relaxed_in": "r²SCAN+rVV10", "before_relaxation": {"source": "a calculated one from the Alexandria database", "space_group": "I4mm", "cell": {"a": 7.679, "c": 10.072}, "sites": [["Cs", "4b", 0, 0.5, 0], ["Nb", "2a", 0, 0, 0.2491], ["Cl", "2a", 0, 0, 0.0095], ["Cl", "8c", 0.2277, 0.2277, 0.2502], ["F", "2a", 0, 0, 0.4411]]}}, "notes_on_the_results": {"on_the_method": {"known_error": "On compounds with a large volume per atom in our tests, it missed measured formation enthalpies by 0.06 eV per atom and volumes by 1.7% on average. Its competing phases and elements may have used any of our builds. Put on one zero, their energies agreed within 0.13 meV per atom in nine of ten, but about one magnetic run in fifty ended in another state."}}, "run_times": {"relaxation_and_ground_state": ["The learned potential PET-MAD, first guess at the structure, which DFT may not use (9 atoms): 14 s on 4 vCPUs (AMD EPYC).", "r²SCAN+rVV10 single point, 7 runs: from 14 s (9 atoms, 75 k-points, light settings) to 47 s (9 atoms, 6×6×6 k-mesh, spin-polarised) on 4 vCPUs (Intel Xeon), summing to 3.0 min.", "r²SCAN+rVV10 single point, 3 runs (18 atoms, spin-polarised): from 12 s (32 k-points, light settings) to 18 s (72 k-points) on 16 vCPUs (Intel Xeon), summing to 43 s.", "r²SCAN+rVV10 relaxation (9 atoms, 75 k-points, spin-polarised, 6 steps): 20 s on 16 vCPUs (Intel Xeon).", "r²SCAN+rVV10 single point with band energies, 2 runs (18 atoms, 72 k-points, spin-polarised): 29 s (bands at 16 k-points) and 67 s (bands at 70 k-points) on 16 vCPUs (Intel Xeon).", "Together these used 55 vCPU-minutes."]}}